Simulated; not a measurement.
{"formula": "Gd2Ti1.75Sn0.25O7", "space_group": "Fd-3m", "property": "random alloy", "of": {"alloy": "Gd2(Ti1-xSnx)2O7", "x": 0.125}, "method": {"name": "r²SCAN on a special quasirandom cell of 88 atoms, at 0 K and without the entropy of mixing; the gap is HSE06's without spin–orbit coupling, from that cell's highest filled level to its lowest empty one", "program": "The DFT code, and icet 4.0 for the arrangement", "known_error": "In our tests on 35 oxides of early transition metals to which it gave over 4 eV, HSE06's gap was always wider than the measured one, mostly an edge of absorption, by 1.0 eV on average."}, "notes": ["The gap is that of one small arrangement, whose outermost levels may lie on a few atoms, so it can differ in a larger cell.", "In our tests two codes' mixing energies differed by up to 1.3 meV per atom, which here would be 0.07 eV in the interaction parameter.", "r²SCAN can choose the wrong magnetic order for an end member, or give one to a crystal that really has none.", "The cell holds only 2 Sn atoms, so it is a rough stand-in for a random alloy.", "The distances are means over each shared site's 6 nearest atoms."], "caution": "Some of these results are doubtful; see the notes after them.", "values": {"band_gap_eV": 4.59, "mixing_energy_meV_per_atom": 2.0, "interaction_parameter_eV_per_shared_site": 0.1, "formation_energy_eV_per_atom": -3.49, "net_spin_moment_μB_per_atom": 0.0, "mean_sizes_of_spin_moments_in_atomic_spheres_μB": {"Gd": 6.83}, "density_g_per_cm3": 6.73, "volume_Å3_per_atom": 12.12, "volume_above_vegards_law_percent": 0.0, "mean_nearest_neighbour_distances_Å": {"Ti–O": 1.97, "Sn–O": 2.05}}, "structure": {"origin_choice": 2, "cell": {"a": 10.217}, "sites": [["Gd", "16c", 0, 0, 0], [{"Ti": 0.875, "Sn": 0.125}, "16d", 0.5, 0.5, 0.5], ["O", "8a", 0.125, 0.125, 0.125], ["O", "48f", 0.4214, 0.125, 0.125]], "relaxed_in": "r²SCAN", "starting_structure": "one between the relaxed Gd2Ti2O7 and Gd2Sn2O7, both begun in the structure of Gd2Ti2O7, which is a calculated one from the Materials Project"}, "ground_state": {"method": "r²SCAN", "program": "dft", "energy_above_hull_meV_per_atom": 2}, "notes_on_the_results": {"notes": ["By a learned potential, Gd2Ti2O7 would distort in this structure and gain 2 meV per atom. Its energy and volume leave that out, while the alloy's cell was free to distort, so the mixing energy may be too low, and the departure from Vegard's law may be the distortion's.", "The cell's spins were started in the antiferromagnetic order that was found for Gd2Ti2O7. No other start was tried, so a lower state may exist, and a real alloy's spins may be disordered. The mixing energy is taken from each end member's own lowest state, which for Gd2Sn2O7 is antiferromagnetic.", "The structure is the supercell's average, in Gd2Ti2O7's symmetry, and the atoms lie up to 0.13 Å from its sites. A learned potential took the relaxation's first steps, and DFT finished it.", "The formation energy is relative to ferromagnetic hcp Gd, ω-Ti (lower in r²SCAN than its usual form), grey Sn and O₂ molecules."]}, "run_times": {"this_property": ["r²SCAN single point, 4 runs (22 atoms, 4×4×4 k-mesh, spin-polarised): from 10 s to 14 s (both of those: light settings) on 4 vCPUs (AMD EPYC), summing to 47 s.", "r²SCAN single point, 5 runs (spin-polarised): from 10 s (22 atoms, 6×6×6 k-mesh) to 22 s (44 atoms, 32 k-points, light settings) on 16 vCPUs (AMD EPYC), summing to 80 s.", "r²SCAN relaxation (22 atoms, 4×4×4 k-mesh, spin-polarised, 5 steps): 10 s on 16 vCPUs (AMD EPYC).", "r²SCAN single point with band energies, 2 runs (22 atoms, 6×6×6 k-mesh, spin-polarised): 20 s (bands at 8 k-points) and 26 s (bands at 51 k-points) on 16 vCPUs (AMD EPYC).", "The learned potential PET-OMat, first guess at the structure, which DFT may not use (22 atoms): 7 s on 4 vCPUs (Intel Xeon).", "r²SCAN single point, 7 runs (22 atoms, spin-polarised): from 12 s (3×3×3 k-mesh, light settings) to 19 s (4×4×4 k-mesh) on 4 vCPUs, summing to 1.7 min.", "r²SCAN single point, 5 runs (spin-polarised): from 12 s (44 atoms, 32 k-points, light settings) to 6.0 min (88 atoms, 45 k-points) on 16 vCPUs, summing to 6.9 min.", "r²SCAN relaxation, 3 runs (22 atoms, 3×3×3 k-mesh, spin-polarised): from 9 s (2 steps) to 31 s (6 steps) on 4 vCPUs, summing to 67 s.", "r²SCAN relaxation (88 atoms, 12 k-points, spin-polarised, 6 steps): 4.0 min on 16 vCPUs (Intel Xeon).", "r²SCAN single point with band energies, 4 runs (spin-polarised): from 19 s (22 atoms, 5×5×5 k-mesh, bands at 4 k-points) to 7.2 min (88 atoms, 45 k-points, bands at 36 k-points) on 16 vCPUs (Intel Xeon), summing to 15 min.", "The learned potential PET-OMat, relaxations of the shaken end members, with the choice of their supercell (88 atoms): 72 s on 4 vCPUs (AMD EPYC).", "icet and the learned potential PET-OMat, search for a special quasirandom structure, and its relaxation to start DFT from (88 atoms): 63 s on 4 vCPUs (Intel Xeon).", "HSE06 single point with band energies (88 atoms, 8 k-points, bands at 1 k-point, spin-polarised): 4.0 min on 32 vCPUs (Intel Xeon).", "Together these used 10 vCPU-hours.", "Its runs, timed or not, include those on its pure end members."]}}